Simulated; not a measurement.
{"material": "ZrO2 with Er on 6.25% of the cation sites and compensating vacancies on 1.56% of the O sites, as a (001) film at 0% biaxial strain", "series": ["ZrO2 with 2 X on cation sites and 1 anion vacancy, in a cell of 32 formula units, as a (001) film at 0% strain: the element X changes", "Fluorite oxides with 2 Er on cation sites and 1 anion vacancy, in a cell of 32 formula units, as a (001) film at 0% strain: the host changes", "ZrO2 with 2 Er on cation sites and 1 anion vacancy, in a cell of 32 formula units, as a (001) film: the strain changes"], "method": "Plane-wave PAW DFT in our DFT code, with static nuclei, in a neutral periodic cell of 32 formula units, Zr30Er2O63. Structures were searched with the learned potential PET-MAD, which also proposed the steps, and relaxed on r²SCAN+rVV10's forces at the k-point (¼, ¼, ¼). Values in r²SCAN, PBEsol and LDA are each relaxed again in that functional, on its own lattice, and HSE06's are single points on the r²SCAN+rVV10 structures. Energies, gaps and charges are taken on four k-points that include Γ, after a search for lower electronic states, which also tries spin in the main method, and in the others if the gap is narrow. A gap is between the last filled and the first empty level there, a defect's included. The smooth cutoff is centred at 570 eV, or 510 eV in HSE06. The film is a bulk cell with no surfaces, whose plane is held at this strain from the same composition's stress-free polar phase (positive is tensile). It can stretch and shear out of that plane. The polar phase's long axis is a, its polar and spacer layers alternate along b, and its polar axis is c. Space groups are those of the pure oxides. Each phase was tested for a plateau by relaxing its atoms further, towards 0.001 eV/Å, and then its cell if they moved, and any fall of over 0.5 meV per formula unit was kept. The cations are in one fixed quasi-random arrangement. The 4f shell of Er is held in the core. Coordinations are Hoppe's effective ones, with their weighted bond lengths. PET-MAD tried each compensating vacancy or guest anion on each site in turn, separately in each stress-free phase. The search for the tetragonal phase leans against forms in which Hf and Zr lose their eighth bond, and of two searches for a sevenfold phase, one that keeps it whole is preferred to one that half collapses. Each rival phase is clamped to the same plane, in the lowest of the orientations that fit it best. The polar phase has the film's named orientation, and is listed again in its own lowest one, which is the fair match for its rivals. Lattices are in the first one's axes. The orientations that are tried follow the pure phase's shape and symmetry, so with dopants or vacancies an untried one can lie lower. The other methods keep the main one's orientations, which needn't be their lowest, as the functionals differ in how far they favour a denser one. A phase that wasn't found may last in an orientation that fits less well. Two cells' levels are lined up by the mean electrostatic potential at their O atoms. There is no vibrational, surface or interface energy.", "known_errors": ["The checks against measurements give mean differences, for r²SCAN+rVV10 unless another method is named. Our marks were set beforehand. A value's is in brackets, and changes between compositions or stresses have to be within 50% of their size, with 80% going the right way.", "The polar phase's lattice constants, against measured ones of HfO2 with Ce, Y or Zr and of ZrO2: 0.6% off on 16 values (mark 1%). This met our marks.", "The HSE06 gap, against a film of Hf0.5Zr0.5O2: 6% too high on 1 value (mark 10%). This met our marks.", "The tetragonal phase's energy over the monoclinic's at 0 K, against the heats of that change in hot HfO2 and ZrO2: 28% too high on 2 values (mark 30%); the change is 98% off. This missed our marks.", "Whether the dopants with which one lab found a high remanent polarisation (Y, La, Sr, Ba, Nd, Sm and Er) favour polar over monoclinic HfO2, at 6.25%, more than those with a low one (Al, Ga, In, Mg, Co and Ni): 42 of 42 pairs go the right way. This met our marks. The order within either group wasn't tested.", "Which way HfO2's phases move with more Y, Sr, Ba, Mg or Ce, against experiment: 5 of 6 go the right way. This met our marks. The wrong one is Mg's.", "Other dopants weren't checked, nor the effects of vacancies or strain.", "VASP's r²SCAN+rVV10 differs by 6% on 23 energies (of 36 meV per formula unit on average).", "In undoped crystals, on 33 energies (of 47 meV per formula unit on average), the differences from the RPA are 6% for r²SCAN+rVV10, 33% for r²SCAN, 13% for PBEsol, 35% for LDA and 50% for HSE06.", "A doped cell's stress-free phases are searched twice, the second time harder. So a lower form may remain.", "Another quasi-random arrangement of the dopants changed 84 energies between phases by 24% on average, and 28 meV per formula unit at most."], "energy_over_the_polar_phase_meV_per_formula_unit": {"monoclinic (P2₁/c)": {"r²SCAN+rVV10": -19.8, "r²SCAN": -34.0, "PBEsol": -36.9, "LDA": -23.9, "HSE06": -44.6, "methods_agree_on_the_sign": "yes"}, "antipolar orthorhombic (Pbca)": {"r²SCAN+rVV10": -7.7, "r²SCAN": -3.7, "PBEsol": -5.5, "LDA": -7.8, "HSE06": -1.2, "methods_agree_on_the_sign": "too close to tell"}, "tetragonal (P4₂/nmc)": {"r²SCAN+rVV10": 8.5, "r²SCAN": 13.1, "PBEsol": 10.3, "LDA": -3.6, "HSE06": 15.2, "methods_agree_on_the_sign": "no"}, "best-oriented polar": {"r²SCAN+rVV10": 0.0, "r²SCAN": 0.0, "PBEsol": 0.0, "LDA": 0.0, "HSE06": 0.0, "methods_agree_on_the_sign": "too close to tell"}}, "lowest_of_these": {"r²SCAN+rVV10": "monoclinic", "r²SCAN": "monoclinic", "PBEsol": "monoclinic", "LDA": "monoclinic", "HSE06": "monoclinic"}, "changes": {"from": "ZrO2 with Er on 6.25% of the cation sites and compensating vacancies on 1.56% of the O sites, stress-free", "the monoclinic (P2₁/c) phase's energy over that of the polar phase in the film's named orientation, in meV per formula unit": {"r²SCAN+rVV10": 6.9, "r²SCAN": 9.5, "PBEsol": 7.9, "LDA": 6.6, "HSE06": 12.9, "methods_agree_on_the_sign": "yes"}, "the antipolar orthorhombic (Pbca) phase's energy over that of the polar phase in the film's named orientation, in meV per formula unit": {"r²SCAN+rVV10": 1.5, "r²SCAN": 2.0, "PBEsol": 1.4, "LDA": 0.9, "HSE06": 1.8, "methods_agree_on_the_sign": "too close to tell"}, "the tetragonal (P4₂/nmc) phase's energy over that of the polar phase in the film's named orientation, in meV per formula unit": {"r²SCAN+rVV10": 10.8, "r²SCAN": 8.6, "PBEsol": 11.9, "LDA": 18.2, "HSE06": 10.3, "methods_agree_on_the_sign": "yes"}, "the polar phase's gap, in eV": {"r²SCAN+rVV10": 0.0, "r²SCAN": 0.0, "PBEsol": 0.0, "LDA": 0.0, "HSE06": 0.0, "methods_agree_on_the_sign": "too close to tell"}, "the polar phase's last filled and first empty levels, in eV": {"HSE06": [0.0, 0.0]}}, "phases": {"polar orthorhombic (Pca2₁)": {"search": "PET-MAD relaxed 17 starts, of which 17 kept this phase, and r²SCAN+rVV10 refined 1.", "r²SCAN+rVV10": {"a_b_c_A": [5.279, 5.075, 5.11], "angles_deg": [89.7, 89.9, 90.0], "volume_per_cation_site_A3": 34.22, "by_element": {"Er": {"coordination": 6.4, "bond_A": 2.251, "bader_charge_e": 2.2}, "Zr": {"coordination": 6.6, "bond_A": 2.144, "bader_charge_e": 2.69}, "O": {"coordination": 3.4, "bond_A": 2.147, "bader_charge_e": -1.35}}, "mean_anion_shifts_from_fluorite_A": {"tetragonal_along_a": 0.345, "polar_along_c": 0.27, "antipolar_along_c": 0.263}, "mean_stress_in_the_plane_GPa": 0.0, "rms_shift_from_the_pure_phase_A": 0.09}, "r²SCAN": {"a_b_c_A": [5.294, 5.086, 5.124], "angles_deg": [89.7, 89.9, 90.0]}, "PBEsol": {"a_b_c_A": [5.265, 5.064, 5.098], "angles_deg": [89.7, 89.9, 90.0]}, "LDA": {"a_b_c_A": [5.219, 5.03, 5.058], "angles_deg": [89.7, 89.9, 90.0]}, "gap_eV": {"r²SCAN+rVV10": 3.72, "r²SCAN": 3.8, "PBEsol": 3.33, "LDA": 3.31, "HSE06": 4.83}, "lowest_sites_found": [{"what": "anion vacancy", "bonded_sites": ["Er", "Zr", "Zr"], "nearest_dopant_A": 2.0}]}, "monoclinic (P2₁/c)": {"search": "PET-MAD relaxed 20 starts, of which 20 kept this phase, and r²SCAN+rVV10 refined 3.", "r²SCAN+rVV10": {"a_b_c_A": [5.279, 5.075, 5.307], "angles_deg": [98.5, 90.1, 90.0], "volume_per_cation_site_A3": 35.16, "by_element": {"Er": {"coordination": 6.8, "bond_A": 2.26, "bader_charge_e": 2.21}, "Zr": {"coordination": 6.6, "bond_A": 2.136, "bader_charge_e": 2.68}, "O": {"coordination": 3.4, "bond_A": 2.142, "bader_charge_e": -1.34}}, "mean_stress_in_the_plane_GPa": -1.2}, "r²SCAN": {"a_b_c_A": [5.294, 5.086, 5.336], "angles_deg": [98.6, 90.1, 90.0]}, "PBEsol": {"a_b_c_A": [5.265, 5.064, 5.311], "angles_deg": [98.8, 90.1, 90.0]}, "LDA": {"a_b_c_A": [5.219, 5.03, 5.263], "angles_deg": [98.8, 90.1, 90.0]}, "gap_eV": {"r²SCAN+rVV10": 4.04, "r²SCAN": 4.1, "PBEsol": 3.62, "LDA": 3.57, "HSE06": 5.15}, "last_filled_and_first_empty_levels'_shifts_from_the_polar_phase_eV": {"HSE06": [-0.09, 0.23]}, "lowest_sites_found": [{"what": "anion vacancy", "bonded_sites": ["Zr", "Zr", "Zr"], "nearest_dopant_A": 3.5}]}, "antipolar orthorhombic (Pbca)": {"search": "PET-MAD relaxed 18 starts, of which 18 kept this phase, and r²SCAN+rVV10 refined 2.", "r²SCAN+rVV10": {"a_b_c_A": [5.279, 5.075, 5.056], "angles_deg": [90.0, 90.3, 90.0], "volume_per_cation_site_A3": 33.87, "by_element": {"Er": {"coordination": 6.4, "bond_A": 2.247, "bader_charge_e": 2.2}, "Zr": {"coordination": 6.7, "bond_A": 2.146, "bader_charge_e": 2.69}, "O": {"coordination": 3.4, "bond_A": 2.148, "bader_charge_e": -1.35}}, "mean_stress_in_the_plane_GPa": -1.0}, "r²SCAN": {"a_b_c_A": [5.294, 5.086, 5.068], "angles_deg": [90.0, 90.3, 90.0]}, "PBEsol": {"a_b_c_A": [5.265, 5.064, 5.047], "angles_deg": [90.0, 90.3, 90.0]}, "LDA": {"a_b_c_A": [5.219, 5.03, 5.011], "angles_deg": [90.0, 90.3, 90.0]}, "gap_eV": {"r²SCAN+rVV10": 3.81, "r²SCAN": 3.89, "PBEsol": 3.42, "LDA": 3.39, "HSE06": 4.92}, "last_filled_and_first_empty_levels'_shifts_from_the_polar_phase_eV": {"HSE06": [-0.11, -0.03]}, "lowest_sites_found": [{"what": "anion vacancy", "bonded_sites": ["Er", "Zr", "Zr"], "nearest_dopant_A": 2.0}]}, "tetragonal (P4₂/nmc)": {"search": "PET-MAD relaxed 17 starts, of which 17 kept this phase, and r²SCAN+rVV10 refined 1.", "r²SCAN+rVV10": {"a_b_c_A": [5.279, 5.075, 5.091], "angles_deg": [90.4, 89.9, 90.0], "volume_per_cation_site_A3": 34.1, "by_element": {"Er": {"coordination": 7.5, "bond_A": 2.31, "bader_charge_e": 2.23}, "Zr": {"coordination": 6.4, "bond_A": 2.15, "bader_charge_e": 2.69}, "O": {"coordination": 3.3, "bond_A": 2.158, "bader_charge_e": -1.35}}, "mean_stress_in_the_plane_GPa": 2.1, "rms_shift_from_the_pure_phase_A": 0.11, "share_of_Hf_and_Zr_with_eight_bonds_of_those_that_vacancies_allow": 0.99}, "r²SCAN": {"a_b_c_A": [5.294, 5.086, 5.105], "angles_deg": [90.4, 89.8, 90.0]}, "PBEsol": {"a_b_c_A": [5.265, 5.064, 5.078], "angles_deg": [90.4, 89.9, 90.0]}, "LDA": {"a_b_c_A": [5.219, 5.03, 5.033], "angles_deg": [90.4, 89.9, 90.0]}, "gap_eV": {"r²SCAN+rVV10": 4.49, "r²SCAN": 4.51, "PBEsol": 4.02, "LDA": 4.0, "HSE06": 5.58}, "last_filled_and_first_empty_levels'_shifts_from_the_polar_phase_eV": {"HSE06": [-0.12, 0.63]}, "lowest_sites_found": [{"what": "anion vacancy", "bonded_sites": ["Zr", "Zr", "Zr", "Zr"], "nearest_dopant_A": 4.1}]}, "best-oriented polar": {"search": "PET-MAD relaxed 18 starts, of which 18 kept this phase, and r²SCAN+rVV10 refined 2.", "r²SCAN+rVV10": {"a_b_c_A": [5.279, 5.075, 5.11], "angles_deg": [89.7, 89.9, 90.0], "volume_per_cation_site_A3": 34.22, "by_element": {"Er": {"coordination": 6.4, "bond_A": 2.251, "bader_charge_e": 2.2}, "Zr": {"coordination": 6.6, "bond_A": 2.144, "bader_charge_e": 2.69}, "O": {"coordination": 3.4, "bond_A": 2.147, "bader_charge_e": -1.35}}, "mean_stress_in_the_plane_GPa": 0.0}, "r²SCAN": {"a_b_c_A": [5.294, 5.086, 5.124], "angles_deg": [89.7, 89.9, 90.0]}, "PBEsol": {"a_b_c_A": [5.265, 5.064, 5.098], "angles_deg": [89.7, 89.9, 90.0]}, "LDA": {"a_b_c_A": [5.219, 5.03, 5.058], "angles_deg": [89.7, 89.9, 90.0]}, "gap_eV": {"r²SCAN+rVV10": 3.72, "r²SCAN": 3.8, "PBEsol": 3.33, "LDA": 3.31, "HSE06": 4.83}, "last_filled_and_first_empty_levels'_shifts_from_the_polar_phase_eV": {"HSE06": [0.0, 0.0]}}, "non-polar orthorhombic (Pbcn)": {"not_found": "It wasn't found without stress, so it wasn't tried as a film."}}, "r²SCAN+rVV10_structure_of_the_polar_phase": {"cell_A": [[10.558, 0.0, 0.0], [0.0, 10.15, 0.0], [0.01, 0.052, 10.219]], "fractional_positions": {"Er": "0.0123 0.0052 0.0027; 0.2334 0.5159 0.2589", "Zr": "0.0150 0.0090 0.4982; 0.9834 0.2439 0.2494; 0.9823 0.2417 0.7501; 0.0157 0.5084 0.0005; 0.0141 0.5087 0.5030; 0.9847 0.7423 0.2491; 0.9835 0.7402 0.7503; 0.2353 0.0122 0.2526; 0.2325 0.0053 0.7459; 0.2589 0.2319 0.9823; 0.2639 0.2410 0.5016; 0.2344 0.5083 0.7497; 0.2648 0.7420 0.9984; 0.2652 0.7451 0.5027; 0.5151 0.0076 0.0031; 0.5160 0.0055 0.5034; 0.5020 0.2368 0.2590; 0.4863 0.2415 0.7512; 0.5134 0.5096 0.9964; 0.5123 0.5118 0.4964; 0.4845 0.7439 0.2484; 0.4849 0.7413 0.7502; 0.7403 0.0067 0.2501; 0.7349 0.0078 0.7521; 0.7650 0.2429 0.0001; 0.7670 0.2421 0.5017; 0.7331 0.5112 0.2491; 0.7330 0.5084 0.7477; 0.7668 0.7388 0.9960; 0.7658 0.7426 0.5000", "O": "0.1424 0.1505 0.1268; 0.1161 0.1479 0.3748; 0.1326 0.1433 0.6228; 0.1202 0.1469 0.8676; 0.0722 0.4036 0.1749; 0.1761 0.4075 0.4430; 0.0644 0.4113 0.6858; 0.1866 0.4102 0.9349; 0.1281 0.6541 0.1229; 0.1139 0.6478 0.3792; 0.1351 0.6435 0.6263; 0.1154 0.6396 0.8739; 0.0702 0.9130 0.1970; 0.1874 0.9160 0.4351; 0.0664 0.9077 0.6770; 0.1872 0.9043 0.9208; 0.3853 0.1393 0.1263; 0.3704 0.1103 0.3758; 0.3860 0.1088 0.6251; 0.3666 0.1000 0.8736; 0.4158 0.3557 0.4026; 0.3166 0.3392 0.6795; 0.4272 0.3422 0.9290; 0.3855 0.6085 0.1241; 0.3702 0.6195 0.3811; 0.3837 0.6054 0.6269; 0.3654 0.6077 0.8743; 0.3218 0.8516 0.1722; 0.4332 0.8466 0.4266; 0.3202 0.8413 0.6776; 0.4374 0.8397 0.9297; 0.6389 0.1422 0.1287; 0.6201 0.1408 0.3809; 0.6360 0.1440 0.6290; 0.6119 0.1431 0.8794; 0.5549 0.4076 0.1731; 0.6723 0.4023 0.4213; 0.5650 0.4067 0.6721; 0.6785 0.4070 0.9243; 0.6333 0.6434 0.1246; 0.6153 0.6442 0.3742; 0.6324 0.6426 0.6229; 0.6167 0.6436 0.8731; 0.5671 0.9142 0.1826; 0.6840 0.9083 0.4292; 0.5672 0.9087 0.6798; 0.6818 0.9106 0.9321; 0.8814 0.1140 0.1313; 0.8663 0.1070 0.3783; 0.8848 0.1064 0.6257; 0.8597 0.1121 0.8730; 0.8139 0.3464 0.1780; 0.9284 0.3442 0.4275; 0.8168 0.3431 0.6760; 0.9339 0.3396 0.9307; 0.8826 0.6057 0.1247; 0.8633 0.6064 0.3745; 0.8827 0.6072 0.6253; 0.8641 0.5988 0.8739; 0.8199 0.8430 0.1738; 0.9325 0.8409 0.4301; 0.8151 0.8407 0.6788; 0.9284 0.8298 0.9230"}}, "run_times": ["one phase's search with PET-MAD, and its r²SCAN+rVV10 relaxations in our DFT code, 10 runs (95 atoms): 337 to 1,878 s each on 8 vCPUs (AMD EPYC).", "tighter r²SCAN+rVV10 relaxations of the phases in our DFT code, 6 runs (95 atoms): 51 to 155 s each on 8 vCPUs (AMD EPYC 9755, Intel Xeon).", "one phase's r²SCAN+rVV10 relaxations in our DFT code as a clamped film, with starts and steps from PET-MAD, 5 runs (95 atoms): 116 to 323 s each on 8 vCPUs (AMD EPYC, AMD EPYC 9755, Intel Xeon).", "r²SCAN+rVV10 single points in our DFT code, with a search for lower electronic states and Bader charges (95 atoms): 1,696 s on 8 vCPUs (AMD EPYC 9755).", "the phases, bands and saddle relaxed again in r²SCAN, in our DFT code, with steps from PET-MAD (95 atoms): 2,103 s on 8 vCPUs (AMD EPYC 9755).", "tighter r²SCAN relaxations of the phases in our DFT code (95 atoms): 345 s on 8 vCPUs (AMD EPYC 9755).", "r²SCAN single points in our DFT code, with a search for lower electronic states (95 atoms): 727 s on 8 vCPUs (AMD EPYC 9755).", "the phases, bands and saddle relaxed again in PBEsol, in our DFT code, with steps from PET-MAD (95 atoms): 1,546 s on 8 vCPUs (AMD EPYC 9755).", "tighter PBEsol relaxations of the phases in our DFT code (95 atoms): 282 s on 8 vCPUs (AMD EPYC 9755).", "PBEsol single points in our DFT code, with a search for lower electronic states (95 atoms): 557 s on 8 vCPUs (AMD EPYC 9755).", "the phases, bands and saddle relaxed again in LDA, in our DFT code, with steps from PET-MAD (95 atoms): 1,598 s on 8 vCPUs (AMD EPYC 9755).", "tighter LDA relaxations of the phases in our DFT code (95 atoms): 180 s on 8 vCPUs (AMD EPYC 9755).", "LDA single points in our DFT code, with a search for lower electronic states (95 atoms): 426 s on 8 vCPUs (AMD EPYC 9755).", "HSE06 single points in our DFT code, with a search for lower electronic states (95 atoms): 60 s on one H100."]}